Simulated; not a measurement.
{"formula": "Sc5VRu6", "space_group": "Cmmm", "property": "orbital make-up of the electronic states", "method": {"name": "r²SCAN, with Löwdin's projections of the states", "program": "our DFT code", "known_error": "In our tests on 61 crystals, our DFT code and VASP agreed within 0.05 eV on a centre and 1 point on a share nine times in ten, but another choice of orbitals often changes a share by 10 to 60% of itself, and typically moves a centre by 0.1 eV, or by 0.3 for an early metal's d and 0.7 for a metal's p."}, "notes": ["Our DFT code projects the states on free atoms' orbitals, made orthogonal by Löwdin's method, and our own script averages over energy, so counts and shares are approximate.", "A shell's centre is the mean energy of the middle 80% of its filled states, over all its element's atoms, and its marks are the means around their 10% and 90% points. Its count includes its share of the bonds, so a formally empty shell has one too.", "Energies are from the Fermi level, and states are counted down to −12 eV, or −17 for Sc 3d and V 3d. A shell may have gaps between its marks, so its centre is a mean and needn't be a level. Weight in a distant band can pull a mark far out, and the centre too.", "Densities of states are of both spins, and are converged to about 5%, except beside narrow peaks and in dips. Those at the Fermi level are averaged over about 0.1 eV, so beside a steep edge they take in its tail.", "The rest of the states lies in shells that aren't named, such as most elements' outer s, or in no orbital, as between the atoms. Most metals' empty p shells aren't projected on, so their neighbours' counts and shares take in part of that weight.", "The d shell of Sc is wide enough to take in part of the neighbours' states, so its weight in the filled states and at the Fermi level can be too high."], "structure": {"cell": {"a": 4.462, "b": 13.374, "c": 6.323}, "sites": [["Sc", "2a", 0, 0, 0], ["Sc", "4i", 0, 0.3336, 0], ["Sc", "4j", 0, 0.3336, 0.5], ["V", "2d", 0, 0, 0.5], ["Ru", "4l", 0, 0.5, 0.2652], ["Ru", "8n", 0, 0.1597, 0.2579]], "relaxed_in": "r²SCAN", "starting_structure": "a calculated one from the Alexandria database"}, "values": {"filled_shells": {"Sc 3d": {"electrons_per_atom": 1.8, "centre_eV": -1.9, "lower_mark_eV": -3.5, "upper_mark_eV": -0.4}, "V 3d": {"electrons_per_atom": 3.7, "centre_eV": -2.08, "lower_mark_eV": -3.5, "upper_mark_eV": -0.4}, "Ru 4d": {"electrons_per_atom": 7.5, "centre_eV": -1.91, "lower_mark_eV": -3.3, "upper_mark_eV": -0.6}}, "states_at_the_fermi_level_per_eV_per_atom": 0.65, "mean_states_per_eV_per_atom_in_ranges_from_the_fermi_level": {"−1.5 to 0 eV": 1.35, "−0.3 to 0 eV": 0.89, "0 to 0.3 eV": 0.46, "0 to 1.5 eV": 0.48}, "shares_at_the_fermi_level_percent": {"Ru 4d": 40, "Sc 3d": 25, "V 3d": 12, "the rest": 22}, "states_at_the_fermi_level_per_eV_per_atom_of_its_element": {"Sc 3d": 0.39, "V 3d": 0.97, "Ru 4d": 0.52}}, "ground_state": {"method": "r²SCAN", "program": "our DFT code", "energy_above_hull_meV_per_atom": 2, "magnetic_order": "none"}, "notes_on_the_results": {"notes": ["Within 1.5 eV of the Fermi level the density of states, per eV and atom and averaged over about 0.1 eV, is highest (1.78) at −1.00 eV. Within 1.5 eV of the Fermi level it is lowest (0.23) at +0.70 eV."]}, "run_times": {"this_property": ["Our DFT code, r²SCAN single point with density of states (12 atoms, 486 k-points, 2,816-point k-mesh for the density of states): 54 s on 16 vCPUs (AMD EPYC)."]}}